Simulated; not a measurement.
{"formula": "Ag2SnTe2S", "space_group": "Cmc2_1", "property": "Mössbauer parameters", "of": {"nucleus": "119Sn"}, "method": {"name": "r²SCAN+rVV10", "program": "dft", "known_error": "In our tests its isomer shifts missed 27 measured ones by 0.12 mm/s on average, and its splittings were typically a quarter off, and too large for tin(II)."}, "notes": ["The parameters are for atoms at rest. Velocities are for the γ ray of 23.87 keV. The splitting has the sign of eQVzz, for the excited level's tabulated quadrupole moment Q of −132 mb (Stone, IAEA, INDC(NDS)-0833, 2021).", "The isomer shift is against CaSnO₃ or SnO₂, from the density at the nucleus by a straight line that is fitted to the measured shifts of 27 sites. How well it ranks similar crystals hasn't been tested.", "Spin–orbit coupling is left out, which can move the gradients at and beside Sn and Te. In our tests it moved some heavy elements' by next to nothing, and Bi's in Bi₂Se₃ by over half.", "The remaining notes are on the crystal's structure and ground state.", "The ground state's two gaps alone don't show whether spin–orbit coupling has inverted the bands.", "r²SCAN+rVV10 puts Cu's and Ag's filled d levels too high, so such a compound's gap is typically 0.6 to 1.1 eV too narrow, and can close."], "values": {"sites": {"Sn": {"isomer_shift_mm_per_s": 1.9, "quadrupole_splitting_mm_per_s": 1.24, "Vzz_1e21_V_per_m2": -14.5, "asymmetry": 0.46, "Vzz_axis": "along a"}}}, "structure": {"cell": {"a": 13.343, "b": 7.507, "c": 7.085}, "sites": [["Ag", "8b", 0.1448, 0.1743, 0], ["Sn", "4a", 0, 0.3425, 0.4975], ["Te", "8b", 0.1694, 0.1762, 0.6142], ["S", "4a", 0, 0.3503, 0.1368]], "relaxed_in": "r²SCAN+rVV10", "starting_structure": "a calculated one from the Alexandria database"}, "ground_state": {"method": "r²SCAN+rVV10", "program": "dft", "energy_above_hull_meV_per_atom": 72, "magnetic_order": "none"}, "notes_on_the_results": {"notes": ["By Löwdin's projections, Sn's valence shell holds 1.35 s and 2.08 p electrons, of which the p orbital along the axis of Vzz holds 0.78 electrons, and the two across it 0.65 each on average. These counts move charge from anions to cations, so they compare only between sites with like neighbours, and to about 0.03 electron. In our tests an imbalance of under 0.2 electron followed the gradient poorly. In a few test crystals an s electron was worth about +3.6 mm/s of shift, and a p electron −0.4."]}, "run_times": {"this_property": ["r²SCAN+rVV10 single point with electric field gradients (12 atoms, 120 k-points): 37 s on 4 vCPUs (AMD EPYC).", "r²SCAN+rVV10 single point (12 atoms, 120 k-points): 47 s on 4 vCPUs (AMD EPYC).", "Together these used 5.6 vCPU-minutes."]}}